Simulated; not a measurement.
{"material": "amorphous SiO₂/largely crystalline HfO₂ with an oxide layer of 75% Ce and 25% Sc", "family": "dipole layers between amorphous silica and largely crystalline hafnia", "design": {"dopant": "Ce", "codopant": "Sc", "share": 25}, "added_cations_1e14_per_cm2": {"Ce": 5.44, "Sc": 1.81}, "method": "Learned potentials made this structure. NEP89 quenched the two films, and PET-MAD relaxed them, and then, with every mass set to 25 u, melted the middle of the stack at 5000 K, held it at 3200 K for 4.5 ps, cooled it to 1400 K in 9 ps and then to 100 K, and relaxed it. r²SCAN at 500 eV (PAW, Γ point, dipole correction) then relaxed it for up to 12 steps, towards 0.12 eV/Å. Atoms tagged 0 stayed where the potentials put them, and those tagged 2 moved as one body. The undoped stacks' and crystalline oxides' values were calculated beforehand in the DFT code, with the same PAW files. A threshold shift is the vacuum step of a blank, which is the same stack with a layer of HfO₂, less this stack's.", "check_against_measurements": "This method missed its check: for six elements, differences between mean shifts were 0.32 V off, where 0.25 was allowed and predicting no change gives 0.44. That supports a large change's direction, and not its size. The other quantities are unchecked. No measured shift was compared for Ce. Measured with Sc alone, in other stacks: −0.05 V for a whole film of its oxide, with fixed charge taken out (Adachi et al., ECS Transactions 11(4), 157, 2007).", "limits": "There is no silicon channel, gate metal or fixed charge, and the layer was put at the interface by hand. The potentials have no explicit long-range electrostatics. PET-MAD's energies favour large dipoles more than r²SCAN's do, so it probably exaggerates differences between layers. The slab's free faces can set its gap. The melt's height is fixed by an assumed volume for each oxide, which the added thickness mostly repeats.", "note": "This is one small glass. Its step scatters from glass to glass by 0.6 to 1.2 V, depending on the layer, so only the mean of many is a prediction. A state's shares are as the DFT code divides it among the atoms, and another division would give other shares.", "zero_of_the_shifts": "The blank only adds HfO₂ to HfO₂, which should shift nothing, yet its vacuum step lies 0.26 ± 0.05 V from that of the stack with no layer, for an unknown cause. So the zero of these shifts is unsure by about that much, and those from the blank were mostly more negative than the measured ones.", "threshold_shift_of_all_cells_V": {"mean": -0.376, "standard_error": 0.057, "cells": 125, "mean_from_the_stack_with_no_layer": -0.111}, "r2SCAN": {"vacuum_step_hafnia_less_silica_eV": -1.167, "slab_gap_eV": 1.319, "highest_filled_state_shares": {"Si": 0.0, "O": 0.95, "Hf": 0.04, "Ce": 0.0, "Sc": 0.0}, "lowest_empty_state_shares": {"Si": 0.0, "O": 0.04, "Hf": 0.0, "Ce": 0.96, "Sc": 0.0}, "threshold_shift_V": -0.1, "largest_force_left_eV_per_angstrom": 0.464, "dopants": {"Ce": {"effective_coordination_number": 4.8, "oxygen_bond_angstrom": 2.206, "share_of_its_oxygens_on_Si": 0.28, "share_of_its_oxygens_on_Hf": 0.64}, "Sc": {"effective_coordination_number": 5.77, "oxygen_bond_angstrom": 2.129, "share_of_its_oxygens_on_Si": 0.08, "share_of_its_oxygens_on_Hf": 0.85}}, "Si_O_Si_bridges": 43, "oxygens_on_one_Si": 10, "O_O_bonds": 0}, "structure_from_the_learned_potentials": {"cell_angstrom": [10.5, 10.5, 29.0], "elements": "Si O Si O O O O O O Si O O Si O O O Si O O O Si O O O Si O O O O O Si O Si Si Si Si Si Si O O O O O Si Si O O O Si O O Si O Si Si O O Si O Si O O O O Si O O O O O Si O O O O Hf O O O O Hf O O Hf O Hf Hf O O O O O Hf O Hf O Hf O Hf Hf Hf O Hf O Hf O Hf O Hf O O Hf O O Hf O Hf O O O O O O Hf Hf Hf Hf O O O O Hf O O O O O O O O O Hf O O O O O O O Ce Ce O O Ce O O O Ce Ce O O Sc O O Ce Sc O", "tags": "11010110011110111000000011111010111100011100100100101001100110111001000112222112122212121111211211121212221122211211221112111221122222221111221211111111111111111111111", "positions_angstrom": [[10.389, 2.095, 13.44], [6.71, 2.726, 12.565], [9.562, 9.841, 6.299], [0.264, 6.982, 10.073], [8.583, 8.67, 5.69], [9.851, 6.441, 12.395], [9.416, 0.931, 14.119], [3.155, 3.699, 7.854], [9.185, 4.072, 5.594], [3.869, 5.587, 11.324], [3.365, 0.349, 9.796], [10.316, 8.978, 11.803], [7.779, 7.963, 9.496], [2.905, 9.26, 7.586], [3.81, 8.32, 9.741], [6.183, 2.971, 10.003], [2.812, 9.458, 9.166], [1.441, 1.63, 7.289], [7.373, 2.01, 5.773], [2.531, 6.176, 7.304], [7.741, 3.559, 6.225], [5.068, 5.57, 7.583], [2.299, 7.861, 5.363], [6.284, 1.317, 8.045], [10.257, 7.921, 13.021], [0.961, 2.824, 9.505], [9.074, 8.952, 9.574], [4.877, 4.402, 11.75], [0.005, 8.309, 16.44], [8.574, 0.166, 7.315], [4.978, 8.333, 10.877], [7.752, 3.458, 7.88], [3.764, 0.411, 11.384], [7.257, 2.392, 8.974], [5.55, 2.98, 11.486], [9.307, 7.53, 15.643], [7.122, 0.737, 6.788], [2.515, 6.272, 5.686], [0.587, 4.054, 7.309], [6.676, 0.366, 15.316], [2.52, 0.108, 12.343], [3.514, 5.483, 9.732], [2.121, 0.061, 5.385], [1.067, 1.28, 5.72], [9.651, 6.031, 10.809], [4.037, 5.784, 5.209], [10.129, 0.573, 5.386], [1.26, 9.36, 9.604], [3.575, 5.255, 8.138], [0.416, 9.106, 6.81], [4.436, 1.832, 11.662], [7.108, 8.424, 6.389], [1.39, 1.992, 14.001], [5.492, 5.781, 6.023], [1.964, 9.177, 6.26], [6.483, 8.431, 10.318], [4.809, 9.689, 11.749], [1.657, 3.068, 8.026], [7.347, 8.009, 7.949], [10.054, 2.865, 10.373], [8.23, 6.534, 10.155], [6.373, 9.893, 6.23], [2.557, 5.484, 12.247], [9.75, 4.452, 10.601], [0.015, 8.597, 10.231], [0.985, 2.749, 5.011], [1.237, 5.369, 5.138], [8.706, 2.119, 9.744], [6.233, 7.219, 5.757], [6.572, 4.59, 5.697], [0.334, 4.105, 5.708], [4.71, 6.954, 11.663], [4.015, 9.539, 20.134], [2.284, 8.202, 22.168], [0.521, 3.268, 23.983], [4.033, 7.088, 22.455], [5.779, 5.682, 21.969], [9.208, 9.487, 18.168], [4.058, 1.592, 20.267], [7.537, 0.461, 23.92], [2.287, 0.153, 19.809], [4.029, 3.272, 23.982], [0.528, 0.459, 23.926], [4.027, 1.837, 22.457], [0.458, 4.308, 20.132], [0.533, 7.085, 22.462], [9.296, 5.468, 19.86], [7.525, 3.271, 23.979], [9.342, 1.517, 18.544], [9.373, 6.822, 18.402], [7.608, 4.267, 20.002], [2.22, 6.78, 18.304], [9.275, 4.421, 23.556], [1.28, 4.343, 15.419], [5.791, 5.4, 19.86], [2.271, 0.425, 21.972], [9.223, 0.089, 19.919], [5.569, 6.583, 18.174], [7.606, 2.793, 18.549], [2.275, 4.42, 23.557], [3.997, 2.911, 18.533], [5.777, 2.953, 22.162], [0.598, 8.089, 18.483], [4.026, 5.712, 23.923], [0.523, 1.835, 22.454], [4.039, 8.52, 23.983], [5.667, 0.184, 19.818], [0.564, 6.838, 20.306], [5.778, 4.422, 23.551], [7.533, 8.521, 23.981], [5.784, 8.205, 22.16], [2.251, 5.474, 19.845], [0.627, 1.546, 20.337], [9.276, 5.681, 21.976], [0.587, 2.819, 18.736], [5.903, 3.973, 18.243], [9.286, 9.673, 23.552], [9.286, 8.203, 22.168], [8.204, 2.306, 16.479], [0.485, 9.531, 19.996], [7.404, 1.596, 20.219], [0.538, 8.518, 23.989], [7.412, 9.568, 20.009], [5.096, 0.024, 16.358], [9.619, 4.113, 15.947], [7.528, 1.837, 22.45], [5.786, 9.67, 23.552], [7.465, 6.771, 20.28], [2.341, 1.561, 18.275], [5.78, 0.428, 21.969], [7.524, 5.713, 23.929], [7.533, 7.088, 22.456], [4.03, 0.461, 23.925], [2.274, 2.949, 22.171], [9.282, 0.428, 21.965], [2.269, 5.677, 21.973], [4.046, 9.081, 15.465], [9.513, 3.366, 14.064], [4.023, 6.796, 20.32], [2.293, 9.294, 18.269], [0.527, 5.71, 23.933], [2.284, 9.67, 23.557], [5.518, 9.331, 18.05], [9.275, 2.955, 22.163], [7.81, 7.614, 16.266], [9.307, 4.111, 18.102], [9.188, 8.287, 14.179], [1.237, 7.924, 13.726], [0.294, 2.501, 16.678], [2.025, 5.879, 14.289], [7.461, 8.028, 18.354], [9.84, 6.023, 15.431], [4.064, 4.306, 20.017], [9.729, 0.368, 16.351], [3.718, 1.127, 15.418], [4.005, 6.0, 15.007], [2.203, 4.023, 18.375], [7.363, 2.227, 14.473], [2.497, 9.997, 14.375], [1.186, 0.208, 15.945], [10.312, 2.168, 11.816], [3.885, 8.054, 18.701], [5.606, 1.403, 18.093], [4.014, 3.492, 16.522], [5.448, 5.156, 16.207], [2.176, 2.466, 15.834], [7.291, 4.387, 15.474]]}, "structure_after_r2SCAN": {"cell_angstrom": [10.5, 10.5, 29.0], "elements": "Si O Si O O O O O O Si O O Si O O O Si O O O Si O O O Si O O O O O Si O Si Si Si Si Si Si O O O O O Si Si O O O Si O O Si O Si Si O O Si O Si O O O O Si O O O O O Si O O O O Hf O O O O Hf O O Hf O Hf Hf O O O O O Hf O Hf O Hf O Hf Hf Hf O Hf O Hf O Hf O Hf O O Hf O O Hf O Hf O O O O O O Hf Hf Hf Hf O O O O Hf O O O O O O O O O Hf O O O O O O O Ce Ce O O Ce O O O Ce Ce O O Sc O O Ce Sc O", "tags": "11010110011110111000000011111010111100011100100100101001100110111001000112222112122212121111211211121212221122211211221112111221122222221111221211111111111111111111111", "positions_angstrom": [[10.324, 2.364, 13.446], [6.729, 2.522, 12.413], [9.562, 9.841, 6.299], [0.217, 6.818, 10.009], [8.583, 8.67, 5.69], [9.825, 6.319, 12.359], [9.438, 1.182, 14.173], [3.155, 3.699, 7.854], [9.185, 4.072, 5.594], [3.925, 5.543, 11.29], [3.183, 0.226, 10.062], [10.475, 8.819, 11.758], [7.785, 7.95, 9.491], [2.905, 9.26, 7.586], [3.931, 8.333, 9.689], [6.078, 2.915, 9.958], [2.848, 9.403, 9.187], [1.441, 1.63, 7.289], [7.373, 2.01, 5.773], [2.531, 6.176, 7.304], [7.741, 3.559, 6.225], [5.068, 5.57, 7.583], [2.299, 7.861, 5.363], [6.284, 1.317, 8.045], [10.336, 7.782, 12.974], [0.925, 2.806, 9.495], [9.119, 8.875, 9.574], [4.895, 4.338, 11.747], [0.104, 8.317, 16.355], [8.574, 0.166, 7.315], [5.029, 8.318, 10.878], [7.752, 3.458, 7.88], [3.696, 0.299, 11.628], [7.223, 2.391, 8.97], [5.484, 2.872, 11.46], [9.302, 7.663, 15.599], [7.122, 0.737, 6.788], [2.515, 6.272, 5.686], [0.587, 4.054, 7.309], [6.867, 0.514, 15.506], [2.671, -0.073, 12.819], [3.578, 5.495, 9.709], [2.121, 0.061, 5.385], [1.067, 1.28, 5.72], [9.568, 5.945, 10.758], [4.037, 5.784, 5.209], [10.129, 0.573, 5.386], [1.312, 9.119, 9.529], [3.575, 5.255, 8.138], [0.416, 9.106, 6.81], [4.324, 1.778, 11.756], [7.108, 8.424, 6.389], [1.345, 2.677, 13.932], [5.492, 5.781, 6.023], [1.964, 9.177, 6.26], [6.539, 8.451, 10.354], [4.837, 9.629, 11.803], [1.657, 3.068, 8.026], [7.347, 8.009, 7.949], [10.003, 2.817, 10.338], [8.166, 6.494, 10.132], [6.373, 9.893, 6.23], [2.515, 5.376, 12.04], [9.624, 4.379, 10.548], [0.057, 8.436, 10.178], [0.985, 2.749, 5.011], [1.237, 5.369, 5.138], [8.66, 2.057, 9.733], [6.233, 7.219, 5.757], [6.572, 4.59, 5.697], [0.334, 4.105, 5.708], [4.729, 6.922, 11.645], [3.953, 9.581, 20.106], [2.201, 8.246, 22.156], [0.438, 3.313, 23.971], [3.95, 7.133, 22.443], [5.695, 5.726, 21.957], [9.301, 9.542, 18.143], [3.985, 1.622, 20.247], [7.454, 0.506, 23.908], [2.23, 0.162, 19.797], [3.946, 3.317, 23.97], [0.444, 0.504, 23.914], [3.943, 1.882, 22.445], [0.379, 4.335, 20.17], [0.45, 7.13, 22.45], [9.239, 5.525, 19.854], [7.442, 3.316, 23.967], [9.176, 1.565, 18.459], [9.315, 6.866, 18.351], [7.502, 4.341, 19.93], [2.186, 6.817, 18.306], [9.192, 4.466, 23.544], [1.149, 4.517, 15.824], [5.69, 5.477, 19.819], [2.188, 0.47, 21.96], [9.21, 0.163, 19.894], [5.483, 6.671, 18.13], [7.468, 2.876, 18.535], [2.192, 4.465, 23.545], [3.894, 2.925, 18.592], [5.694, 2.997, 22.15], [0.551, 8.135, 18.468], [3.942, 5.757, 23.911], [0.44, 1.879, 22.442], [3.956, 8.565, 23.971], [5.648, 0.22, 19.841], [0.479, 6.881, 20.279], [5.695, 4.467, 23.539], [7.449, 8.566, 23.969], [5.7, 8.25, 22.148], [2.18, 5.517, 19.863], [0.492, 1.568, 20.306], [9.193, 5.726, 21.964], [0.501, 2.855, 18.758], [5.726, 4.034, 18.187], [9.203, 9.718, 23.54], [9.203, 8.247, 22.156], [8.094, 2.744, 16.43], [0.462, 9.552, 20.013], [7.313, 1.67, 20.218], [0.454, 8.562, 23.977], [7.42, 9.634, 19.981], [5.229, 0.029, 16.422], [9.674, 4.192, 16.089], [7.445, 1.882, 22.438], [5.702, 9.715, 23.54], [7.398, 6.828, 20.254], [2.236, 1.571, 18.271], [5.697, 0.473, 21.957], [7.441, 5.758, 23.917], [7.45, 7.133, 22.444], [3.946, 0.506, 23.913], [2.191, 2.994, 22.159], [9.198, 0.472, 21.953], [2.186, 5.721, 21.961], [4.265, 8.848, 15.751], [9.444, 3.644, 14.062], [3.957, 6.847, 20.302], [2.236, 9.345, 18.199], [0.444, 5.754, 23.922], [2.201, 9.715, 23.545], [5.534, 9.399, 18.131], [9.192, 3.0, 22.151], [7.891, 8.185, 16.23], [9.314, 4.166, 18.16], [9.296, 8.32, 14.08], [1.263, 7.555, 13.72], [0.226, 2.402, 16.665], [1.61, 5.256, 13.918], [7.437, 8.085, 18.344], [9.399, 6.056, 15.502], [3.993, 4.346, 20.039], [9.578, 0.423, 16.276], [3.661, 0.841, 15.519], [3.468, 5.831, 14.749], [2.133, 4.035, 18.453], [7.238, 2.465, 14.437], [2.515, 9.438, 14.754], [1.092, 0.265, 15.637], [10.264, 2.223, 11.827], [3.851, 8.096, 18.662], [5.594, 1.446, 18.088], [3.759, 3.336, 16.512], [4.851, 5.191, 16.158], [2.112, 2.215, 15.83], [6.299, 4.314, 15.048]]}, "run_times": ["melt and quench of 2 cells with the learned potential PET-MAD, 64 runs (167 atoms): 2,553 to 7,236 s each on 4 vCPUs (AMD EPYC, Intel Xeon).", "r²SCAN relaxation, 128 runs (167 atoms): 514 to 8,829 s each on 16 vCPUs (AMD EPYC, Intel Xeon).", "HSE06 single point, 4 runs (167 atoms): 463 to 1,348 s each on 16 vCPUs (AMD EPYC, Intel Xeon)."]}